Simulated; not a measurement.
{"formula": "Sn2O(CN2)", "space_group": "Pccn", "property": "point defect", "of": {"defect": "In on Sn's site"}, "method": {"name": "r²SCAN supercell at one k-point, searched from several starting structures in PBEsol, corrected for its size, and set against HSE06's band edges", "program": "VASP 6.6.1, with our DFT code for the band edges and the permittivity, and pydefect 0.10.1 for the correction", "known_error": "Twenty donors' levels were 0.15 eV from measured ones on average, but the seven deeper than 0.1 eV were 0.4 off and the worst 1.4, and localised holes were up to 0.8 eV too deep; formation energies were 0.5 eV off for Schottky and Frenkel pairs, nearly all in halides, and a like calculation of neutral oxygen vacancies was 0.8 eV off."}, "notes": ["Charges from +1 to −1 were calculated, in a supercell of 96 atoms whose images lie 11.1 Å apart. There, at one mean-value k-point, away from Γ, VASP relaxed nine defect structures with PBEsol, and then, with r²SCAN, the best at each charge that the defect held. A relaxation stops, often at its first step in the second functional, once it is predicted to gain under 4 meV more in the first or 8 meV in the second, and that gain is counted. One that runs out of steps may have up to 50 meV left. The size correction (after Kumagai and Oba) uses a static permittivity of 12 to 69 by axis.", "Only the nearest neighbours are listed, so longer bonds may be left out.", "The remaining notes are on the crystal's structure and ground state.", "The gap in r²SCAN is typically 20 to 30% too narrow, by our tests."], "caution": "Some of these results are doubtful; see the notes after them.", "structure": {"cell": {"a": 5.46, "b": 13.506, "c": 5.561}, "sites": [["Sn", "8e", 0.0476, 0.1505, 0.4651], ["C", "4a", 0, 0, 0], ["O", "4c", 0.25, 0.25, 0.2504], ["N", "8e", 0.1231, 0.0665, 0.0874]], "relaxed_in": "r²SCAN", "starting_structure": "a calculated one from the Materials Cloud three-dimensional crystals database, as copied in the data set Massive Atomic Diversity"}, "values": {"host_band_gap_eV": 2.0, "stable_charges": [0, -1], "further_charges_may_be_stable": true, "transition_levels": [{"charges": "0/-1", "above_valence_band_eV": 0.5, "below_conduction_band_eV": 1.49, "kind": "hole localised at the defect"}], "formation_energy_with_fermi_level_at_valence_band_top_eV": {"+1": 0.93, "0": 0.9, "-1": 1.4}, "formation_energy_with_fermi_level_in_mid_gap_eV": 0.4, "growth_for_these_energies": {"chemical_potentials_from_elements_at_0_K_eV": {"In": -0.42, "Sn": 0.0}, "in_equilibrium_with": ["the phases into which the crystal would decompose, in its place", "elemental Sn", "solid SnO₂ from the Materials Project", "solid In₂O₃ from the Materials Project"]}, "unpaired_electrons": {"0": 1, "-1": 0}}, "ground_state": {"method": "r²SCAN", "program": "our DFT code", "energy_above_hull_meV_per_atom": 78, "magnetic_order": "none"}, "notes_on_the_results": {"notes": ["Aligned by the mean electrostatic potential, HSE06's valence-band top lies 0.24 eV below r²SCAN's, and its conduction-band bottom 0.19 eV above r²SCAN's, whose gap is 1.56 eV with the supercell's settings. These values leave out spin–orbit coupling, which hardly changes the ground state's gap. Unless it is said below, a deep level stays put while those edges move, so its depth changes by that edge's shift.", "At the level (0/−1) the hole is localised on a single In (one with 2 N and 2 O neighbours). Its energy is taken from the orbital that it empties, in the distorted cell with that orbital filled, since r²SCAN would spread it out, and moves with the valence-band top from r²SCAN to HSE06. In our tests holes that spread this far over their neighbours came out 0.2 to 0.3 eV too deep in a cell of the usual size. It isn't known whether the defect can turn positive, since no starting structure put a second hole into the first one's distortion.", "At a charge of −1, it has 2 O at 2.30 to 2.55 Å and 2 N at 2.52 to 2.61 Å, where Sn had 2 O at 2.11 to 2.35 Å and 2 N at 2.23 to 2.42 Å, and lies 0.3 Å off the site. At a charge of 0 the defect has the localised hole. 49% of its orbital is on one In, with 13% in all on two O nearby. The In's 2 bonds to O, of 2.30 to 2.55 Å, shorten by between 0.14 and 0.19 Å, and its 2 bonds to N, of 2.52 to 2.61 Å, shorten by between 0.23 and 0.26 Å. The In moves 0.34 Å relative to those neighbours.", "At a charge of +1 it or the atoms near it can rearrange, but the best such structure that was found misses being stable by 0.03 eV where it comes nearest: it has 2 O at 2.07 to 2.12 Å and 2 N at 2.15 Å, where Sn had 2 O at 2.11 to 2.35 Å and 2 N at 2.23 to 2.42 Å, and lies 0.4 Å off the site.", "By these energies the crystal can't form from N₂ and O₂ at 1000 K and 1 bar (−1.03 eV for N and −1.10 eV for O), so, of the growths that its competing phases allow, the one that needs the least of those gases is taken, whether or not it is the best. These energies put the crystal 73 meV per atom above its competing phases of other formulas, so it is taken as level with them, which narrows the chemical potentials' range or fixes them.", "The following capture's numbers are only for information, and aren't settled, since the carrier is loosely trapped, and in GaN such a one's emission came out 0.8 eV too low. At a charge of 0 the defect can capture an electron from the conduction-band bottom, which frees 1.49 eV. The atoms then move, by 4.5 amu^½ Å in mass-weighted distance, and give 0.75 eV to phonons, so the emission peaks at 0.75 eV. Of that relaxation, 0.23 eV is the correction for the cell's size, mostly for the ions' polarisation beyond it. The motion and its forces are only those within the cell. By the forces that set off that motion, the phonons' mean energy is 52 meV, and so the Huang–Rhys factor is 14. That makes the band 0.46 eV wide at half its height in the cold, and 0.53 eV at 300 K. The two states' parabolas cross 0.19 eV up, which is the classical barrier to capture without light. Any error in HSE06's gap passes into these energies.", "With the Fermi level less than 0.59 eV below the conduction-band bottom its energy is below zero, so it would form until it had pushed the Fermi level back. No growth is in equilibrium with so unstable a crystal. Its own atoms' chemical potentials are on average 0.07 eV higher than those that are used, and one element's may be many times that, which would shift the formation energies, but not the levels."]}, "run_times": {"this_property": ["Our DFT code, r²SCAN single point (24 atoms, 24 k-points): 17 s on 4 vCPUs (AMD EPYC).", "Our DFT code, HSE06 single point with band energies (24 atoms, 24 k-points, bands at 3 k-points): 3.6 min on 16 vCPUs (AMD EPYC).", "Our DFT code, r²SCAN single point with band energies (24 atoms, 64 k-points, bands at 4 k-points): 27 s on 4 vCPUs (AMD EPYC).", "Our DFT code, r²SCAN DFPT Γ-point phonons, permittivity and Born charges with their ground state (24 atoms, 40 k-points, further k-points of its own for the field's response): 1.8 min on 16 vCPUs (AMD EPYC).", "Our DFT code, r²SCAN DFPT Γ-point phonons with their ground state (24 atoms, 168 k-points): 3.5 min on 16 vCPUs (AMD EPYC).", "pydefect, finite-size charge corrections, 14 runs: 2 to 5 s each on 4 vCPUs, summing to 45 s.", "Its runs, timed or not, include those on the perfect crystal, and any on an element, but not those behind its hull of competing phases."]}}